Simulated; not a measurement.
{"material": "amorphous Si₇₉C₂₁ at 2.414 g/cm³", "nominal_atomic_percent": {"C": 21.0, "Si": 79.0}, "how_its_cells_were_made": "Learned potentials (NEPs) cooled 6 melts of about 100 atoms (starting temperature 2800 to 3200 K) at 6.1 to 7.1 K/ps, at the stated density. Of several coolings of each, the amorphous one of lowest energy was annealed by the learned potential PET-MAD. The amorphous ones were 5 from the NEP fitted to PBEsol. VASP, in r²SCAN+rVV10 without spin, then relaxed each glass's atoms at 0 K. Springs hindered gas molecules from forming while it was hot. The density is an input. So fast a quench leaves far more dangling bonds than a real film has, and the composition may really crystallise or unmix.", "remarks": ["Some of these results are doubtful; see the notes after them."], "cell": "Number 3 of 5. One cell's values scatter about the glass's.", "atoms_in_the_cell": {"C": 21, "Si": 79}, "structure": {"method": "A learned potential's quench, last relaxed in r²SCAN+rVV10 by our DFT code.", "cubic_cell_side_angstrom": 11.934, "positions_angstrom": {"C": [[1.05, 9.7, 3.35], [10.3, 1.71, 0.67], [8.79, 8.71, 2.41], [0.34, 0.8, 2.64], [8.35, 11.7, 1.64], [0.95, 6.46, 11.17], [9.09, 5.7, 3.49], [7.81, 3.23, 1.75], [11.65, 7.32, 2.03], [7.48, 6.29, 1.2], [6.76, 8.89, 11.69], [9.81, 7.89, 11.65], [9.49, 1.68, 3.81], [11.06, 10.4, 1.19], [10.25, 4.92, 0.44], [10.23, 10.78, 4.16], [0.35, 10.15, 6.37], [1.01, 0.46, 11.56], [1.88, 9.28, 0.47], [4.28, 1.34, 4.36], [10.72, 7.94, 4.81]], "Si": [[7.25, 5.42, 4.2], [4.22, 2.8, 2.93], [8.38, 9.02, 8.58], [0.81, 0.06, 5.97], [7.57, 9.02, 5.64], [8.65, 11.43, 11.64], [1.9, 9.09, 6.95], [8.94, 7.24, 10.07], [1.25, 11.65, 9.78], [4.59, 2.07, 0.59], [4.25, 6.5, 1.06], [4.93, 5.48, 7.91], [11.61, 9.58, 4.67], [11.3, 3.3, 0.74], [11.35, 2.33, 9.3], [5.49, 9.27, 6.7], [3.01, 11.84, 4.67], [0.4, 9.13, 1.71], [2.27, 11.21, 0.52], [3.52, 8.7, 1.34], [8.75, 4.96, 1.72], [5.44, 9.93, 0.68], [8.0, 1.18, 4.96], [1.13, 6.86, 7.13], [6.16, 5.69, 11.89], [2.18, 4.41, 2.49], [8.85, 10.98, 5.52], [9.99, 7.43, 3.16], [9.22, 11.44, 7.84], [10.64, 3.06, 4.12], [9.64, 1.45, 10.82], [3.08, 8.86, 9.12], [7.15, 8.92, 3.36], [9.43, 4.97, 10.58], [8.92, 1.6, 1.94], [7.35, 10.13, 10.35], [4.96, 11.52, 7.49], [2.33, 5.31, 0.27], [10.83, 4.57, 8.78], [4.39, 11.75, 11.59], [6.54, 7.47, 10.4], [0.51, 2.72, 2.78], [9.6, 10.42, 2.4], [4.63, 1.73, 6.19], [1.17, 6.53, 3.18], [6.56, 3.31, 3.17], [6.02, 0.92, 3.68], [8.22, 7.98, 0.76], [6.92, 11.81, 8.73], [9.58, 7.96, 6.38], [10.09, 5.03, 4.99], [5.08, 7.77, 8.56], [3.58, 9.52, 5.34], [11.58, 0.31, 0.95], [1.71, 11.44, 2.84], [3.17, 3.38, 11.12], [3.58, 11.15, 9.45], [6.66, 11.05, 2.32], [10.86, 9.7, 7.62], [2.9, 2.72, 7.52], [10.31, 9.75, 11.51], [8.05, 3.09, 10.38], [6.62, 3.3, 0.25], [2.61, 5.09, 7.6], [0.89, 5.76, 9.29], [6.96, 4.97, 6.54], [11.88, 6.49, 5.17], [4.52, 3.4, 9.14], [11.84, 9.68, 9.75], [1.03, 2.36, 11.14], [1.02, 1.26, 7.99], [11.19, 6.62, 0.34], [6.19, 6.77, 2.58], [1.52, 8.3, 10.82], [6.61, 2.21, 8.85], [11.08, 0.5, 4.09], [9.26, 5.61, 7.1], [6.83, 2.61, 6.54], [2.54, 8.51, 3.49]]}}, "density": {"method": "It's an input.", "g_per_cm3": 2.41}, "pressure": {"method": "The static pressure at that density, in r²SCAN+rVV10 by our DFT code.", "known_error": "It was within 1.5 GPa of VASP's in 19 films. It depends on the quench, and isn't a prediction of a deposited film's stress.", "gpa": -4.1}, "thermal_conductivity": {"method": "Calculated by the harmonic theory of Allen and Feldman, in r²SCAN+rVV10 without spin, by our plane-wave PAW DFT code. That relaxed the cell's atoms again at its volume, to 0.003 eV/Å, and found its force constants by perturbation theory, at 500 eV and the k-point (¼, ¼, ¼). They were interpolated to 4×4×4 wavevectors. The long-ranged forces of the Born charges are left out in this cell, where the filled and empty levels at that k-point, which may be a defect's, lie within 0.5 eV, and the levels there are smeared by 0.05 eV. A mode's diffusivity sums its couplings to the others by the heat flux, and we gave that sum's delta function a Gaussian's standard deviation of 1.2 meV, which is four spacings of the lower half of the modes. The modes have Bose–Einstein statistics, and the structure is frozen at every temperature. Anharmonicity, the long free paths of sound waves, any electrons' heat and a film's interfaces are left out.", "known_error": "It failed its check, and can read far too low. For 17 films of silicon nitride, silicon and carbon at room temperature, it gave a median 0.7 of the measured value, and 0.4 to 1.0 for eight in ten. It told them apart no better than one constant does. Hydrogenated silicon came out at a third of the measured value, and a bulk diamond-like carbon at under a tenth. Three carbon films read 0.8 to 1.5 at room temperature, and 0.4 to 0.9 at 100 K.", "cautions": ["Some of these results are doubtful; see the notes after them."], "at_300_k_w_per_m_k": 0.776, "along_x_y_and_z_at_300_k_w_per_m_k": [0.721, 0.884, 0.724], "by_temperature_w_per_m_k": {"100 K": 0.414, "150 K": 0.578, "200 K": 0.677, "250 K": 0.738, "300 K": 0.776, "400 K": 0.82, "500 K": 0.842, "600 K": 0.855}, "notes_on_the_results": {"cautions": ["In this cell, halving or doubling the Gaussian changes the value at 100 K by 18%."]}}, "notes_on_the_results": {"remarks": ["1 of the 6 melts ended with crystallites or stacked layers, and is left out."]}, "run_times": ["r²SCAN+rVV10 relaxation, perturbation theory and Allen–Feldman sums in our DFT code (100 atoms): 587 s on 16 vCPUs (AMD EPYC)."]}